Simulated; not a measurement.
{"formula": "Ba3Ni4As4", "space_group": "Pmmm", "property": "Bader charges", "method": {"name": "r²SCAN, with Bader's analysis of the density", "program": "our DFT code", "known_error": "In our tests on over 100 crystals, our DFT code's and VASP's mean charges of an element differed by 0.01 e in the median, and by about 0.3 e at most, in perchlorates, where our DFT code's match a calculation with all the electrons."}, "notes": ["Sites are numbered by element in the order of the structure's list, and are given only where an element's atoms differ by 0.05 e or more.", "A Bader charge is not an oxidation state: in a salt it's usually smaller, and in an alloy it also counts how the atoms share the space.", "Our own script averages the atoms' charges, and gives any maximum of the density on a bond between two like atoms of a non-metal or metalloid to those atoms.", "Electrons between the atoms, as in an electride, count as an atom's unless the density has a maximum there."], "caution": "The crystal's structure or ground state is in some doubt; see the notes after the results.", "values": {"mean_charges_e": {"Ba": 1.25, "Ni": -0.11, "As": -0.82}, "charges_of_unlike_sites_e": {"Ba1": 1.28, "Ba2": 1.23, "Ni1": 0.0, "Ni2": 0.0, "Ni3": -0.23, "As1": -0.73, "As2": -0.92}, "mean_basin_volumes_Å3": {"Ba": 24.7, "Ni": 16.7, "As": 24.0}}, "structure": {"cell": {"a": 4.15, "b": 4.531, "c": 12.601}, "sites": [["Ba", "1a", 0, 0, 0], ["Ba", "2s", 0.5, 0, 0.3018], ["Ni", "1c", 0, 0, 0.5], ["Ni", "1h", 0.5, 0.5, 0.5], ["Ni", "2r", 0, 0.5, 0.1967], ["As", "2r", 0, 0.5, 0.3912], ["As", "2t", 0.5, 0.5, 0.1149]], "relaxed_in": "r²SCAN", "starting_structure": "a calculated one from the Open Quantum Materials Database"}, "ground_state": {"method": "r²SCAN", "program": "our DFT code", "energy_above_hull_meV_per_atom": 174, "magnetic_order": "antiferromagnetic", "kind_of_order_is_decided_in_this_method": false}, "notes_on_the_results": {"notes": ["The remaining notes are on the crystal's structure and ground state.", "The magnetic order is undecided, since the lowest states are too close to rank with confidence. Only some starts reach its moments, and DFT often gives such a metal moments that the real one lacks, so this one's may not be real."]}, "run_times": {"this_property": ["Our DFT code, r²SCAN single point with Bader charges (22 atoms, 189 k-points, spin-polarised): 3.4 min on 16 vCPUs (Intel Xeon)."]}}